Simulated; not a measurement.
{"formula": "ZrSnS3", "space_group": "Pnma", "property": "the phonon spectrum, its stability, and the vibrational entropy and zero-point energy", "method": {"name": "harmonic phonons, starting from the crystal as relaxed in r²SCAN+rVV10", "program": "dft", "settings": {"functional": "r2SCAN"}, "run_in": "r²SCAN+rVV10", "as_run": ["Harmonic phonons with r²SCAN+rVV10, by frozen waves at 8 distinct wavevectors, interpolated by phonopy from a superlattice that is at least 7 Å across. The LO–TO splitting is from Born charges and ε∞ found by perturbation theory with r²SCAN."], "by_quantity": ["standard entropy: r²SCAN+rVV10, harmonic, at 298 K", "heat capacity: r²SCAN+rVV10, harmonic, at constant volume, at 298 K", "highest phonon at Γ without LO–TO splitting: r²SCAN+rVV10, harmonic"], "in_general": "Force constants come from frozen waves, after relaxing the crystal again if the functional is another, and the LO–TO splitting from Born charges. Anharmonicity is left out, so a structure that heat keeps stable can have imaginary modes. Soft modes depend strongly on the cell, and therefore on the functional. Nine in ten simple crystals' entropies lie within 6% of measured ones (76 tests; CRC Handbook; Robie and Hemingway, 1995). The DFT code gives the forces and Born charges. Our own scripts find the force constants and frequencies at the calculated wavevectors. phonopy interpolates between them, and the scripts sum over its modes."}, "notes": ["Harmonic phonons with r²SCAN+rVV10, by frozen waves at 8 distinct wavevectors, interpolated by phonopy from a superlattice that is at least 7 Å across. The LO–TO splitting is from Born charges and ε∞ found by perturbation theory with r²SCAN.", "Dispersion: every mode's frequency in cm⁻¹ along three lines from Γ, in the reciprocal axes of the conventional cell, up to the wave that doubles the primitive cell. A point with * is interpolated. At ζ = 0 the modes have the field of a long wave along that line. On a superlattice under 10 Å across, a low mode with * can be off by half or more, as one was in HfVGe."], "values": {"has_no_imaginary_phonon_by_r²SCAN+rVV10": true, "lowest_optical_phonon_at_Γ_(negative_if_imaginary)_by_r²SCAN+rVV10_in_cm⁻¹": 33, "highest_phonon_at_Γ_without_the_LO_shift_by_r²SCAN+rVV10_in_cm⁻¹": 337, "lowest_phonon_among_the_waves_that_double_the_cell_(negative_if_imaginary)_by_r²SCAN+rVV10_in_cm⁻¹": 22, "most_imaginary_phonon_(negative_or_0_if_there_is_none)_by_r²SCAN+rVV10_in_cm⁻¹": 0, "top_of_the_phonon_spectrum_by_r²SCAN+rVV10_in_cm⁻¹": 339, "mean_phonon_frequency_by_r²SCAN+rVV10_in_cm⁻¹": 192, "ratio_of_the_lowest_phonon_gap's_upper_edge_to_its_lower_(1_if_there_is_no_gap)_by_r²SCAN+rVV10": 1, "zero-point_energy_by_r²SCAN+rVV10_in_meV_per_atom": 35.6, "vibrational_entropy_at_298_K_by_r²SCAN+rVV10_in_J/(K·mol_of_atoms)": 32.6, "harmonic_heat_capacity_at_298_K_by_r²SCAN+rVV10_in_J/(K·mol_of_atoms)": 22.9}, "structure": {"cell": {"a": 9.303, "b": 3.728, "c": 13.83}, "sites": [["Zr", "4c", 0.1622, 0.25, 0.0484], ["Sn", "4c", 0.0445, 0.25, 0.6715], ["S", "4c", 0.0113, 0.25, 0.8921], ["S", "4c", 0.1702, 0.25, 0.4928], ["S", "4c", 0.2719, 0.25, 0.2167]], "relaxed_in": "r²SCAN+rVV10", "starting_structure": "a measured one from the Crystallography Open Database"}, "notes_on_the_results": {"notes": ["Stability: no mode is imaginary at the wavevectors that were calculated, and the interpolation finds none between them, though it can miss a weak instability to a uniform strain.", "At Γ the optical modes are at 33, 35, 39, 43, 51, 51, 55, 58, 64, 67, 71, 73, 75, 77, 83, 84, 86, 118, 120, 160, 162, 172, 172, 187, 193, 195, 195, 202, 212, 224, 224, 226, 227, 240, 241, 242, 244, 250, 250, 256, 261, 264, 265, 268, 285, 289, 289, 295, 304, 306, 311, 315, 324, 325, 330, 337 and 337 cm⁻¹. That is without the field of a longitudinal wave, with which the highest is 339 cm⁻¹. No mode elsewhere is higher.", "On the zone's boundary, where a wave doubles the cell, the lowest mode at each point is 22 cm⁻¹ at q = (0, 0, 1/2), 31 cm⁻¹ at q = (1/2, 0, 0), 33 cm⁻¹ at q = (1/2, 0, 1/2), 47 cm⁻¹ at q = (0, 1/2, 0), 47 cm⁻¹ at q = (0, 1/2, 1/2), 49 cm⁻¹ at q = (1/2, 1/2, 0) and 49 cm⁻¹ at q = (1/2, 1/2, 1/2). The softest has 40% of its kinetic energy on Sn, 30% on Zr and 30% on S, and moves the atoms mostly along b. Here q is in the reciprocal axes of the conventional cell.", "The spectrum has no gap wider than 6 cm⁻¹.", "The mean frequency is 192 cm⁻¹. By element it is 153 for Zr, 88 for Sn and 239 for S. At 298 K the root-mean-square displacement along one axis, averaged over all directions, is 0.103 Å for Zr, 0.151 Å for Sn and 0.109 Å for S. The displacements are rough, since they rest on long waves that slide layers, chains or molecules past one another.", "The zero-point energy is 35.6 meV per atom, and the vibrational free energy, with it, is −17 meV per atom at 298 K, −148 at 600 K and −380 at 1000 K. At 298 K the entropy is 32.6 and the heat capacity at constant volume 22.9 J/(K·mol of atoms), which is 92% of 3R. These leave out anharmonicity and thermal expansion.", "Along (ζ, 0, 0), ζ = 0: 0 (×3), 33, 35, 39, 43, 51, 51, 55, 58, 64, 67, 71, 73, 77, 79, 83, 84, 86, 120 (×2), 160, 162, 172 (×2), 189, 193, 195, 195, 202, 212, 224, 224, 226, 227, 240, 241, 242, 250, 250, 256, 261, 264, 265, 267, 276, 285, 289, 295, 304, 306, 311, 315, 324, 325, 330, 332, 337, 337; ζ = 1/4*: 18, 23, 27, 33, 37, 38, 47, 50, 50, 53, 61, 61, 70, 70, 72, 73, 82, 82, 83, 83, 120, 122, 156, 158, 173 (×2), 192, 193, 193, 195, 201, 208, 224, 225, 226, 227, 242, 243, 244, 249, 249, 255, 262, 263, 268, 271, 276, 283, 290, 293, 297, 307, 313, 321, 322, 325, 329, 333, 336, 336; ζ = 1/2: 31 (×2), 38 (×2), 38 (×2), 48 (×2), 49 (×2), 63 (×2), 66 (×2), 73 (×2), 82 (×2), 82 (×2), 122 (×2), 154 (×2), 175 (×2), 191 (×2), 198 (×2), 199 (×2), 225 (×2), 226 (×2), 245 (×2), 247 (×2), 250 (×2), 262 (×2), 273 (×2), 277 (×2), 293 (×2), 298 (×2), 317 (×2), 327 (×2), 330 (×2), 334 (×2).", "Along (0, ζ, 0), ζ = 0: 0 (×3), 33, 35, 39, 43, 51, 51, 55, 58, 64, 67, 71, 73, 75, 77, 83, 84, 86, 118, 120, 160, 162, 172, 187, 193, 195, 195, 202, 212, 221, 224, 226, 227, 237, 240, 242, 244, 250, 250, 256, 261, 264, 265, 268, 285, 289, 289, 295, 304, 306, 311, 315, 321, 324, 325, 330, 337 (×2); ζ = 1/4*: 27, 30, 35, 40, 46, 50, 56, 57, 72, 76, 77, 80, 89, 92, 97, 99, 109, 112, 142, 143, 154, 158, 161, 164, 176, 184, 193, 197, 217, 222, 227, 230, 231, 231, 233, 235, 250, 252, 255, 256, 256, 257, 259, 262, 270, 270, 274, 284, 291, 292, 293, 294, 302, 305, 308, 314, 314, 318, 322, 326; ζ = 1/2: 47 (×2), 51 (×2), 69 (×2), 76 (×2), 83 (×2), 83 (×2), 89 (×2), 91 (×2), 126 (×2), 128 (×2), 177 (×2), 179 (×2), 188 (×2), 189 (×2), 214 (×2), 228 (×2), 239 (×2), 241 (×2), 247 (×2), 247 (×2), 258 (×2), 266 (×2), 272 (×2), 278 (×2), 285 (×2), 287 (×2), 302 (×2), 310 (×2), 326 (×2), 329 (×2).", "Along (0, 0, ζ), ζ = 0: 0 (×3), 33, 36, 39, 43, 51, 51, 55, 64, 67, 71, 72, 73, 75, 77, 83, 84, 86, 118, 125, 160, 162, 172 (×2), 187, 195, 195, 202, 204, 212, 224, 224, 226, 227, 241, 242, 244, 250, 250, 253, 256, 261, 264, 265, 268, 285, 289, 289, 296, 304, 311, 315, 323, 325, 330, 337 (×2), 339; ζ = 1/4*: 12, 13, 19, 30, 32, 39, 44, 49, 52, 55, 64, 64, 71, 71, 72, 76, 80, 83, 84, 85, 119, 124, 160, 161, 172 (×2), 189, 195, 195, 198, 207, 211, 224, 224, 226, 227, 241, 241, 245, 250 (×2), 251, 258, 261, 264, 264, 270, 280, 289, 291, 298, 303, 312, 315, 324, 326, 330, 335, 337, 338; ζ = 1/2: 22 (×2), 24 (×2), 34 (×2), 44 (×2), 54 (×2), 63 (×2), 72 (×2), 74 (×2), 83 (×2), 84 (×2), 122 (×2), 160 (×2), 172 (×2), 193 (×2), 195 (×2), 210 (×2), 224 (×2), 227 (×2), 241 (×2), 248 (×2), 250 (×2), 260 (×2), 263 (×2), 274 (×2), 290 (×2), 302 (×2), 313 (×2), 326 (×2), 331 (×2), 337 (×2)."]}, "run_times": {"this_calculation": ["r²SCAN+rVV10 single point, 83 runs: from 12 s (20 atoms, 64 k-points) to 81 s (40 atoms, 32 k-points) on 16 vCPUs, summing to 45 min.", "r²SCAN DFPT permittivity and Born charges with their ground state (20 atoms, 60 k-points, further k-points of its own for the field's response): 95 s on 16 vCPUs (AMD EPYC).", "phonopy, phonon spectrum and thermal properties from given force constants (20 atoms): 3 s on 4 vCPUs (AMD EPYC).", "phonopy, phonon dispersion from given force constants (20 atoms): 1 s on 4 vCPUs (AMD EPYC).", "Together these used 12 vCPU-hours."]}}